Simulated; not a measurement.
{"formula": "CaTa2O6", "space_group": "Pnma", "property": "lattice thermal conductivity", "of": {"temperature_K": 600}, "method": {"name": "the phonons' Boltzmann equation with three-phonon, four-phonon and isotope scattering, and wave-like tunnelling between branches, on forces from r²SCAN", "program": "The DFT code, phono3py 4.13 and FourPhonon 1.3, with our own scripts for the force constants", "known_error": "In our test of r²SCAN near 300 K on 7 crystals with such strongly damped phonons, it was typically a factor of 1.4 from the measured value, and mostly too low."}, "notes": ["The conductivity is a mean over directions, for the perfect lattice as it is at 0 K, whether or not that survives to this temperature.", "The force constants were fitted to the forces in 40 randomly displaced supercells, with Born charges found by perturbation theory with r²SCAN.", "The strongest bonds set the cubic forces' share, which says little of a loosely held atom.", "The carriers' medians are weighted by the heat that each mode carries, and that of the free path needn't be the product of the other two. These medians follow whichever modes still carry the heat, so more scattering can raise them.", "The carriers' speed along a direction is only its part that way, and the figures that name no direction are of the mean.", "Branches are counted from the lowest at each wavevector.", "The phonons' mesh has 135 wavevectors, and a listed mode's share of the heat is that of all its equivalent wavevectors together. The modes nearest Γ also stand for the longer waves that the mesh misses, so their shares, and those of the lowest frequencies, depend on the mesh.", "Tunnelling between branches is in the conductivity, and is left out of the shares of the heat and of the medians. Tunnelling isn't calculated again for any figure in grains, with one isotope or without four-phonon scattering.", "The grains' walls are taken to scatter every phonon.", "Wavevectors q are in the reciprocal axes of the conventional cell.", "The values leave out spin–orbit coupling.", "The remaining notes are on the crystal's structure and ground state.", "In a wide-gap oxide of Ti, V, Nb, Ta, Mo or W, the gap in r²SCAN is typically 0 to 15% below the measured edge of absorption, by our tests."], "caution": "Some of these results are doubtful; see the notes after them.", "values": {"conductivity_W_per_m_K": 3.2, "conductivity_by_axis_W_per_m_K": {"a": 2.4, "b": 5.0, "c": 2.1}, "isotopically_pure_conductivity_W_per_m_K": 3.2, "conductivity_in_100_nm_grains_W_per_m_K": 2.8, "lattice_thermal_diffusivity_mm2_per_s": 1.0, "isochoric_heat_capacity_MJ_per_m3_K": 3.08, "heat_carriers": {"median_free_path_nm": 9.6, "median_speed_km_per_s": 2.9, "median_lifetime_ps": 2.8, "percent_of_heat_capacity_that_carries_half_the_heat": 1.4}, "heat_carriers_along_the_best_direction": {"median_speed_km_per_s": 3.1, "median_lifetime_ps": 2.4, "percent_of_heat_capacity_that_carries_half_the_heat": 1.1}, "heat_carriers_along_the_worst_direction": {"median_speed_km_per_s": 1.9, "median_lifetime_ps": 5.0, "percent_of_heat_capacity_that_carries_half_the_heat": 0.37}, "frequency_below_which_heat_is_carried_cm-1": {"50%": 80, "90%": 229}, "percent_of_heat_by_frequency_cm-1": {"0 to 50": 25, "50 to 100": 48, "100 to 150": 13, "150 to 200": 3, "200 to 250": 1, "250 to 300": 2, "300 to 350": 1, "350 to 400": 1, "400 to 450": 1, "over 450": 5}, "percent_of_heat_by_branch": {"1": 16, "2": 14, "3": 11, "4": 8, "5": 4, "6": 3, "7 to 108": 44}, "modes_that_carry_the_most_heat": [{"branch": 3, "at": "q = (0, 1/5, 0)", "equivalent_wavevectors": 2, "frequency_cm-1": 61, "speed_km_per_s": 6.5, "lifetime_ps": 6.0, "percent_of_heat": 2.8}, {"branch": 3, "at": "q = (0, 0, 1/9)", "equivalent_wavevectors": 2, "frequency_cm-1": 37, "speed_km_per_s": 5.2, "lifetime_ps": 14, "percent_of_heat": 2.7}, {"branch": 1, "at": "q = (0, 1/5, 0)", "equivalent_wavevectors": 2, "frequency_cm-1": 26, "speed_km_per_s": 2.7, "lifetime_ps": 30, "percent_of_heat": 2.3}, {"branch": 2, "at": "q = (1/3, 0, 1/9)", "equivalent_wavevectors": 4, "frequency_cm-1": 37, "speed_km_per_s": 2.9, "lifetime_ps": 12, "percent_of_heat": 2.1}, {"branch": 4, "at": "q = (0, 1/5, 1/9)", "equivalent_wavevectors": 4, "frequency_cm-1": 67, "speed_km_per_s": 5.6, "lifetime_ps": 3.7, "percent_of_heat": 2.1}, {"branch": 2, "at": "q = (0, 1/5, 1/9)", "equivalent_wavevectors": 4, "frequency_cm-1": 41, "speed_km_per_s": 3.4, "lifetime_ps": 9.4, "percent_of_heat": 1.9}, {"branch": 1, "at": "q = (1/3, 0, 0)", "equivalent_wavevectors": 2, "frequency_cm-1": 28, "speed_km_per_s": 2.5, "lifetime_ps": 23, "percent_of_heat": 1.9}, {"branch": 1, "at": "q = (1/3, 1/5, 1/9)", "equivalent_wavevectors": 8, "frequency_cm-1": 45, "speed_km_per_s": 2.8, "lifetime_ps": 7.0, "percent_of_heat": 1.9}], "heat_capacity_weighted_anharmonic_linewidth_percent_of_frequency": 4.7, "cubic_forces_at_classical_thermal_displacements_percent_of_harmonic": 19, "four_phonon_percent_of_heat_carrying_phonons_scattering": 10, "tunnelling_percent_of_conductivity": 24}, "structure": {"cell": {"a": 11.095, "b": 7.505, "c": 5.362}, "sites": [["Ca", "4c", 0.0418, 0.25, 0.0417], ["Ta", "8d", 0.1412, 0.5056, 0.5378], ["O", "4c", 0.1448, 0.25, 0.4479], ["O", "4c", 0.378, 0.25, 0.1629], ["O", "8d", 0.024, 0.5406, 0.2711], ["O", "8d", 0.2123, 0.061, 0.8702]], "relaxed_in": "r²SCAN", "starting_structure": "a measured one from the Crystallography Open Database"}, "ground_state": {"method": "r²SCAN", "program": "dft", "energy_above_hull_meV_per_atom": 0, "magnetic_order": "none"}, "notes_on_the_results": {"notes": ["The conductivity would be 9% higher without four-phonon scattering, and unchanged in the relaxation-time approximation.", "Our own correction for the longest sound waves, which phono3py's mesh samples poorly, gives 9% of the conductivity.", "At 600 K its phonons are strongly damped. Heat then also shifts their frequencies, which is left out, and can change the value by a third or more.", "A separate calculation of its harmonic spectrum, by frozen waves, found no imaginary mode at its own wavevectors."]}, "run_times": {"this_property": ["Drawing of randomly displaced supercells: 2 s on 4 vCPUs (AMD EPYC).", "r²SCAN single point, 44 runs: from 8 s (108 atoms, 2 k-points) to 62 s (180 atoms, 6 k-points) on 16 vCPUs, summing to 16 min.", "r²SCAN DFPT permittivity and Born charges with their ground state (36 atoms, 24 k-points, further k-points of its own for the field's response): 35 s on 16 vCPUs (AMD EPYC).", "phono3py and FourPhonon, phonon Boltzmann transport with three-phonon scattering and randomly sampled four-phonon processes, after a fit of force constants to given forces (36 atoms, 135 three-phonon q-points): 7.1 min on 16 vCPUs (AMD EPYC).", "Together these used 6.2 vCPU-hours."]}}